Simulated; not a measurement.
{"formula": "Ba2PO3N", "space_group": "Pnma", "property": "infrared spectrum", "method": {"name": "r²SCAN, from the harmonic vibrations at Γ and the Born charges", "program": "dft", "known_error": "In our tests of r²SCAN on 200 measured infrared and Raman lines of 41 crystals, half of the frequencies were within 1.6% and nine in ten within 7%, soft ones worst, but no intensity was compared with a measurement."}, "notes": ["By symmetry, the optical modes are 13Ag + 8B1g + 13B2g + 8B3g, seen in Raman spectra alone; 12B1u + 7B2u + 12B3u, seen in infrared spectra alone; and 8Au, seen in neither.", "Only a few kinds of bond are examined in naming a mode's motion, so it may also stretch others.", "The lines are at their harmonic, transverse frequencies. Stability away from Γ wasn't calculated. Intensities are areas, averaged over directions and for a mole of the formula as it's written. A relative one has the largest as 100, and is null where symmetry forbids the line. Brackets give the direction of the field that is absorbed. Only the main shares of the kinetic energy are given.", "The remaining notes are on the crystal's structure and ground state.", "The gap in r²SCAN is typically 20 to 30% too narrow, by our tests."], "caution": "Some of these results are doubtful; see the notes after them.", "values": {"infrared_active_lines": 31, "strongest_line_cm-1": 891, "its_intensity_km_per_mol": 955, "total_intensity_km_per_mol": 5230, "highest_polar_longitudinal_frequency_cm-1": 1110, "lines": [{"frequency_cm-1": 55, "symmetry": "Au", "relative_intensity": null, "raman_active": false, "kinetic_energy": "Ba 70%, O 26%"}, {"frequency_cm-1": 62, "symmetry": "B1g", "relative_intensity": null, "raman_active": true, "kinetic_energy": "Ba 84%"}, {"frequency_cm-1": 66, "symmetry": "Ag", "relative_intensity": null, "raman_active": true, "kinetic_energy": "Ba 83%"}, {"frequency_cm-1": 67, "symmetry": "B1u (∥ c)", "relative_intensity": 1, "raman_active": false, "kinetic_energy": "Ba 85%"}, {"frequency_cm-1": 71, "symmetry": "B3g", "relative_intensity": null, "raman_active": true, "kinetic_energy": "Ba 82%"}, {"frequency_cm-1": 74, "symmetry": "B2g", "relative_intensity": null, "raman_active": true, "kinetic_energy": "Ba 100%"}, {"frequency_cm-1": 78, "symmetry": "B3u (∥ a)", "relative_intensity": 0, "raman_active": false, "kinetic_energy": "Ba 98%"}, {"frequency_cm-1": 79, "symmetry": "Ag", "relative_intensity": null, "raman_active": true, "kinetic_energy": "Ba 91%"}, {"frequency_cm-1": 86, "symmetry": "B3g", "relative_intensity": null, "raman_active": true, "kinetic_energy": "Ba 61%, O 30%"}, {"frequency_cm-1": 87, "symmetry": "Au", "relative_intensity": null, "raman_active": false, "kinetic_energy": "Ba 94%"}, {"frequency_cm-1": 88, "symmetry": "Ag", "relative_intensity": null, "raman_active": true, "kinetic_energy": "Ba 96%"}, {"frequency_cm-1": 93, "symmetry": "B2u (∥ b)", "relative_intensity": 8, "raman_active": false, "kinetic_energy": "O 62%, Ba 29%"}, {"frequency_cm-1": 94, "symmetry": "B1u (∥ c)", "relative_intensity": 8, "raman_active": false, "kinetic_energy": "Ba 82%"}, {"frequency_cm-1": 97, "symmetry": "B2g", "relative_intensity": null, "raman_active": true, "kinetic_energy": "Ba 99%"}, {"frequency_cm-1": 102, "symmetry": "B1g", "relative_intensity": null, "raman_active": true, "kinetic_energy": "Ba 74%, O 19%"}, {"frequency_cm-1": 103, "symmetry": "B2u (∥ b)", "relative_intensity": 2, "raman_active": false, "kinetic_energy": "Ba 66%, O 32%"}, {"frequency_cm-1": 104, "symmetry": "Ag", "relative_intensity": null, "raman_active": true, "kinetic_energy": "Ba 85%"}, {"frequency_cm-1": 104, "symmetry": "B3u (∥ a)", "relative_intensity": 2, "raman_active": false, "kinetic_energy": "Ba 95%"}, {"frequency_cm-1": 107, "symmetry": "B3u (∥ a)", "relative_intensity": 0, "raman_active": false, "kinetic_energy": "Ba 96%"}, {"frequency_cm-1": 111, "symmetry": "B3g", "relative_intensity": null, "raman_active": true, "kinetic_energy": "O 53%, Ba 38%"}, {"frequency_cm-1": 123, "symmetry": "Au", "relative_intensity": null, "raman_active": false, "kinetic_energy": "O 70%, Ba 17%", "motion": "shifts PNO₃ groups"}, {"frequency_cm-1": 123, "symmetry": "B1g", "relative_intensity": null, "raman_active": true, "kinetic_energy": "O 64%, Ba 25%", "motion": "turns PNO₃ groups"}, {"frequency_cm-1": 128, "symmetry": "B2g", "relative_intensity": null, "raman_active": true, "kinetic_energy": "Ba 91%"}, {"frequency_cm-1": 136, "symmetry": "Au", "relative_intensity": null, "raman_active": false, "kinetic_energy": "O 79%, Ba 17%", "motion": "turns PNO₃ groups"}, {"frequency_cm-1": 141, "symmetry": "B2g", "relative_intensity": null, "raman_active": true, "kinetic_energy": "Ba 75%"}, {"frequency_cm-1": 143, "symmetry": "B1u (∥ c)", "relative_intensity": 14, "raman_active": false, "kinetic_energy": "O 46%, Ba 34%", "motion": "shifts PNO₃ groups"}, {"frequency_cm-1": 146, "symmetry": "B2u (∥ b)", "relative_intensity": 18, "raman_active": false, "kinetic_energy": "O 59%, N 19%, Ba 15%", "motion": "turns PNO₃ groups"}, {"frequency_cm-1": 155, "symmetry": "Ag", "relative_intensity": null, "raman_active": true, "kinetic_energy": "O 48%, Ba 25%, P 17%", "motion": "shifts PNO₃ groups"}, {"frequency_cm-1": 156, "symmetry": "B1u (∥ c)", "relative_intensity": 16, "raman_active": false, "kinetic_energy": "Ba 72%, O 20%"}, {"frequency_cm-1": 160, "symmetry": "B3g", "relative_intensity": null, "raman_active": true, "kinetic_energy": "O 42%, N 28%, P 18%", "motion": "shifts PNO₃ groups"}, {"frequency_cm-1": 162, "symmetry": "B1u (∥ c)", "relative_intensity": 5, "raman_active": false, "kinetic_energy": "O 52%, Ba 41%"}, {"frequency_cm-1": 168, "symmetry": "B2g", "relative_intensity": null, "raman_active": true, "kinetic_energy": "O 79%", "motion": "turns PNO₃ groups"}, {"frequency_cm-1": 168, "symmetry": "B3u (∥ a)", "relative_intensity": 40, "raman_active": false, "kinetic_energy": "O 53%, Ba 25%, P 18%", "motion": "shifts PNO₃ groups"}, {"frequency_cm-1": 173, "symmetry": "B1g", "relative_intensity": null, "raman_active": true, "kinetic_energy": "N 35%, O 34%, P 16%"}, {"frequency_cm-1": 176, "symmetry": "B2u (∥ b)", "relative_intensity": 25, "raman_active": false, "kinetic_energy": "O 54%, N 23%, Ba 15%", "motion": "turns PNO₃ groups"}, {"frequency_cm-1": 178, "symmetry": "B3g", "relative_intensity": null, "raman_active": true, "kinetic_energy": "O 80%", "motion": "turns PNO₃ groups"}, {"frequency_cm-1": 179, "symmetry": "Ag", "relative_intensity": null, "raman_active": true, "kinetic_energy": "O 66%, P 18%", "motion": "shifts PNO₃ groups"}, {"frequency_cm-1": 187, "symmetry": "B2g", "relative_intensity": null, "raman_active": true, "kinetic_energy": "O 40%, Ba 25%, P 22%", "motion": "shifts PNO₃ groups"}, {"frequency_cm-1": 188, "symmetry": "B1g", "relative_intensity": null, "raman_active": true, "kinetic_energy": "O 87%", "motion": "turns PNO₃ groups"}, {"frequency_cm-1": 191, "symmetry": "Au", "relative_intensity": null, "raman_active": false, "kinetic_energy": "N 47%, O 39%", "motion": "turns PNO₃ groups"}, {"frequency_cm-1": 194, "symmetry": "B3u (∥ a)", "relative_intensity": 3, "raman_active": false, "kinetic_energy": "O 59%, N 21%", "motion": "turns PNO₃ groups"}, {"frequency_cm-1": 204, "symmetry": "Ag", "relative_intensity": null, "raman_active": true, "kinetic_energy": "O 40%, N 37%, P 19%"}, {"frequency_cm-1": 208, "symmetry": "B1u (∥ c)", "relative_intensity": 5, "raman_active": false, "kinetic_energy": "N 40%, O 34%, P 15%"}, {"frequency_cm-1": 234, "symmetry": "B2g", "relative_intensity": null, "raman_active": true, "kinetic_energy": "O 35%, P 33%, N 30%", "motion": "shifts PNO₃ groups"}, {"frequency_cm-1": 235, "symmetry": "B3u (∥ a)", "relative_intensity": 8, "raman_active": false, "kinetic_energy": "O 46%, P 26%, N 24%", "motion": "shifts PNO₃ groups"}, {"frequency_cm-1": 398, "symmetry": "Ag", "relative_intensity": null, "raman_active": true, "kinetic_energy": "O 70%, N 29%", "motion": "bends PNO₃ groups"}, {"frequency_cm-1": 402, "symmetry": "Au", "relative_intensity": null, "raman_active": false, "kinetic_energy": "O 78%, N 22%", "motion": "bends PNO₃ groups"}, {"frequency_cm-1": 402, "symmetry": "B2u (∥ b)", "relative_intensity": 1, "raman_active": false, "kinetic_energy": "O 76%, N 23%", "motion": "bends PNO₃ groups"}, {"frequency_cm-1": 409, "symmetry": "B3u (∥ a)", "relative_intensity": 0, "raman_active": false, "kinetic_energy": "O 65%, N 34%", "motion": "bends PNO₃ groups"}, {"frequency_cm-1": 414, "symmetry": "B1g", "relative_intensity": null, "raman_active": true, "kinetic_energy": "O 76%, N 24%", "motion": "bends PNO₃ groups"}, {"frequency_cm-1": 415, "symmetry": "B2g", "relative_intensity": null, "raman_active": true, "kinetic_energy": "O 73%, N 26%", "motion": "bends PNO₃ groups"}, {"frequency_cm-1": 415, "symmetry": "B3g", "relative_intensity": null, "raman_active": true, "kinetic_energy": "O 76%, N 24%", "motion": "bends PNO₃ groups"}, {"frequency_cm-1": 427, "symmetry": "B1u (∥ c)", "relative_intensity": 0, "raman_active": false, "kinetic_energy": "O 70%, N 30%", "motion": "bends PNO₃ groups"}, {"frequency_cm-1": 545, "symmetry": "Au", "relative_intensity": null, "raman_active": false, "kinetic_energy": "O 47%, P 27%, N 26%", "motion": "bends PNO₃ groups"}, {"frequency_cm-1": 547, "symmetry": "B2u (∥ b)", "relative_intensity": 17, "raman_active": false, "kinetic_energy": "O 46%, P 28%, N 26%", "motion": "bends PNO₃ groups"}, {"frequency_cm-1": 548, "symmetry": "B1u (∥ c)", "relative_intensity": 11, "raman_active": false, "kinetic_energy": "O 48%, P 28%, N 24%", "motion": "bends PNO₃ groups"}, {"frequency_cm-1": 551, "symmetry": "Ag", "relative_intensity": null, "raman_active": true, "kinetic_energy": "O 57%, P 26%, N 16%", "motion": "bends PNO₃ groups"}, {"frequency_cm-1": 552, "symmetry": "B2g", "relative_intensity": null, "raman_active": true, "kinetic_energy": "O 57%, P 23%, N 19%", "motion": "bends PNO₃ groups"}, {"frequency_cm-1": 552, "symmetry": "B3g", "relative_intensity": null, "raman_active": true, "kinetic_energy": "O 48%, N 26%, P 26%", "motion": "bends PNO₃ groups"}, {"frequency_cm-1": 554, "symmetry": "B1g", "relative_intensity": null, "raman_active": true, "kinetic_energy": "O 49%, N 26%, P 25%", "motion": "bends PNO₃ groups"}, {"frequency_cm-1": 554, "symmetry": "B3u (∥ a)", "relative_intensity": 21, "raman_active": false, "kinetic_energy": "O 49%, P 26%, N 24%", "motion": "bends PNO₃ groups"}, {"frequency_cm-1": 563, "symmetry": "B3u (∥ a)", "relative_intensity": 0, "raman_active": false, "kinetic_energy": "O 63%, P 21%, N 16%", "motion": "bends PNO₃ groups"}, {"frequency_cm-1": 564, "symmetry": "B1u (∥ c)", "relative_intensity": 5, "raman_active": false, "kinetic_energy": "O 58%, P 26%, N 15%", "motion": "bends PNO₃ groups"}, {"frequency_cm-1": 571, "symmetry": "Ag", "relative_intensity": null, "raman_active": true, "kinetic_energy": "O 51%, N 27%, P 22%", "motion": "bends PNO₃ groups"}, {"frequency_cm-1": 584, "symmetry": "B2g", "relative_intensity": null, "raman_active": true, "kinetic_energy": "O 57%, N 24%, P 18%", "motion": "bends PNO₃ groups"}, {"frequency_cm-1": 880, "symmetry": "Ag", "relative_intensity": null, "raman_active": true, "kinetic_energy": "O 84%", "motion": "stretches P–O symmetrically"}, {"frequency_cm-1": 880, "symmetry": "B2g", "relative_intensity": null, "raman_active": true, "kinetic_energy": "O 83%", "motion": "stretches P–O symmetrically"}, {"frequency_cm-1": 882, "symmetry": "B1u (∥ c)", "relative_intensity": 19, "raman_active": false, "kinetic_energy": "O 85%", "motion": "stretches P–O symmetrically"}, {"frequency_cm-1": 887, "symmetry": "B3u (∥ a)", "relative_intensity": 26, "raman_active": false, "kinetic_energy": "O 78%", "motion": "stretches P–O"}, {"frequency_cm-1": 890, "symmetry": "B1g", "relative_intensity": null, "raman_active": true, "kinetic_energy": "O 57%, P 43%", "motion": "stretches P–O antisymmetrically"}, {"frequency_cm-1": 891, "symmetry": "B2u (∥ b)", "relative_intensity": 100, "raman_active": false, "kinetic_energy": "O 57%, P 43%", "motion": "stretches P–O antisymmetrically"}, {"frequency_cm-1": 893, "symmetry": "B3g", "relative_intensity": null, "raman_active": true, "kinetic_energy": "O 57%, P 43%", "motion": "stretches P–O antisymmetrically"}, {"frequency_cm-1": 893, "symmetry": "Au", "relative_intensity": null, "raman_active": false, "kinetic_energy": "O 57%, P 42%", "motion": "stretches P–O antisymmetrically"}, {"frequency_cm-1": 905, "symmetry": "Ag", "relative_intensity": null, "raman_active": true, "kinetic_energy": "O 55%, P 44%", "motion": "stretches P–O antisymmetrically"}, {"frequency_cm-1": 907, "symmetry": "B3u (∥ a)", "relative_intensity": 67, "raman_active": false, "kinetic_energy": "O 61%, P 35%", "motion": "stretches P–O antisymmetrically"}, {"frequency_cm-1": 915, "symmetry": "B1u (∥ c)", "relative_intensity": 17, "raman_active": false, "kinetic_energy": "O 56%, P 43%", "motion": "stretches P–O antisymmetrically"}, {"frequency_cm-1": 936, "symmetry": "B2g", "relative_intensity": null, "raman_active": true, "kinetic_energy": "O 56%, P 43%", "motion": "stretches P–O antisymmetrically"}, {"frequency_cm-1": 1040, "symmetry": "Ag", "relative_intensity": null, "raman_active": true, "kinetic_energy": "N 63%, P 36%", "motion": "stretches P–N"}, {"frequency_cm-1": 1041, "symmetry": "B1u (∥ c)", "relative_intensity": 92, "raman_active": false, "kinetic_energy": "N 63%, P 36%", "motion": "stretches P–N"}, {"frequency_cm-1": 1048, "symmetry": "B2g", "relative_intensity": null, "raman_active": true, "kinetic_energy": "N 62%, P 36%", "motion": "stretches P–N"}, {"frequency_cm-1": 1098, "symmetry": "B3u (∥ a)", "relative_intensity": 15, "raman_active": false, "kinetic_energy": "N 56%, P 39%", "motion": "stretches P–N"}]}, "structure": {"cell": {"a": 7.567, "b": 5.771, "c": 10.287}, "sites": [["Ba", "4c", -0.0025, 0.25, 0.1956], ["Ba", "4c", 0.3413, 0.25, 0.9147], ["P", "4c", 0.2704, 0.25, 0.5778], ["O", "4c", 0.4785, 0.25, 0.5825], ["O", "8d", 0.2107, 0.0323, 0.6601], ["N", "4c", 0.1835, 0.25, 0.438]], "relaxed_in": "r²SCAN", "starting_structure": "a calculated one from the Open Quantum Materials Database"}, "ground_state": {"method": "r²SCAN", "program": "dft", "energy_above_hull_meV_per_atom": 0, "magnetic_order": "none"}, "notes_on_the_results": {"notes": ["The second strongest line, at 1041 cm⁻¹, is 92% as strong as the strongest, so a small error could make them change places.", "The Born charges, as means over directions and each element's atoms, are 2.76 for Ba, 3.18 for P, −2.08 for O and −2.48 for N. A line's dipole needn't follow from the mean Born charges, since their principal values run from −3.07 to −1.41 for O."]}, "run_times": {"this_property": ["r²SCAN DFPT Γ-point phonons, permittivity and Born charges with their ground state (28 atoms, 24 k-points, further k-points of its own for the field's response): 64 s on 16 vCPUs (AMD EPYC)."]}}